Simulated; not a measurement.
{"formula": "Ca2FePdO6", "space_group": "C2/m", "property": "Bader charges", "method": {"name": "r²SCAN+U (U = 2.5 eV on Fe), with Bader's analysis of the density", "program": "our DFT code", "known_error": "In our tests on over 100 crystals, our DFT code's and VASP's mean charges of an element differed by 0.01 e in the median, and by about 0.3 e at most, in perchlorates, where our DFT code's match a calculation with all the electrons."}, "notes": ["A Bader charge is not an oxidation state: in a salt it's usually smaller, and in an alloy it also counts how the atoms share the space.", "Our own script averages the atoms' charges, and gives any maximum of the density on a bond between two like atoms of a non-metal or metalloid to those atoms.", "Electrons between the atoms, as in an electride, count as an atom's unless the density has a maximum there.", "The remaining notes are on the crystal's structure and ground state.", "r²SCAN+U can choose the wrong magnetic order, or give one to a crystal that really has none."], "caution": "The crystal's structure or ground state is in some doubt; see the notes after the results.", "values": {"mean_charges_e": {"Ca": 1.61, "Fe": 1.95, "Pd": 1.51, "O": -1.12}, "mean_basin_volumes_Å3": {"Ca": 11.4, "Fe": 6.9, "Pd": 10.6, "O": 12.0}}, "structure": {"cell": {"a": 9.361, "b": 5.372, "c": 5.467, "beta": 125.19}, "sites": [["Ca", "4i", 0.2508, 0, 0.7645], ["Fe", "2a", 0, 0, 0], ["Pd", "2d", 0, 0.5, 0.5], ["O", "4i", 0.247, 0, 0.3417], ["O", "8j", 0.0557, 0.2478, 0.8105]], "relaxed_in": "r²SCAN+U (U = 2.5 eV on Fe)", "starting_structure": "a calculated one from the Alexandria database"}, "ground_state": {"method": "r²SCAN+U", "program": "our DFT code", "energy_above_hull_meV_per_atom": 63, "magnetic_order": "antiferromagnetic", "kind_of_order_is_decided_in_this_method": false}, "notes_on_the_results": {"notes": ["The remaining notes are on the crystal's structure and ground state.", "The crystal's relaxation began in space group R-3 with 10 atoms in the primitive cell, and didn't keep that symmetry.", "Another structure of this formula, one from Alexandria in space group P2_1/c, lies 20 meV per atom below the crystal.", "The magnetic order is undecided, since the states that were compared may fill their orbitals differently.", "Against the structure on which the magnetic orders were first compared, the lowest one's relaxation strains the crystal by up to 2.7% and shifts atoms by up to 0.34 Å.", "The crystal comes out as a metal with its U, which suits insulators: a U favours moments, and an order of charges or orbitals that would open a gap can be missed."]}, "run_times": {"this_property": ["Our DFT code, r²SCAN+U single point with Bader charges (20 atoms, 500 k-points, spin-polarised): 1.7 min on 16 vCPUs (AMD EPYC)."]}}